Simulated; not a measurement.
{"formula": "Ba2Pt4Ge3As", "space_group": "P-4m2", "property": "Bader charges", "method": {"name": "r²SCAN, with Bader's analysis of the density", "program": "our DFT code", "known_error": "In our tests on over 100 crystals, our DFT code's and VASP's mean charges of an element differed by 0.01 e in the median, and by about 0.3 e at most, in perchlorates, where our DFT code's match a calculation with all the electrons."}, "notes": ["Sites are numbered by element in the order of the structure's list, and are given only where an element's atoms differ by 0.05 e or more.", "A Bader charge is not an oxidation state: in a salt it's usually smaller, and in an alloy it also counts how the atoms share the space.", "Our own script averages the atoms' charges, and gives any maximum of the density on a bond between two like atoms of a non-metal or metalloid to those atoms.", "Electrons between the atoms, as in an electride, count as an atom's unless the density has a maximum there.", "The values leave out spin–orbit coupling."], "structure": {"cell": {"a": 4.566, "c": 10.072}, "sites": [["Ba", "2g", 0, 0.5, 0.2559], ["Pt", "1a", 0, 0, 0], ["Pt", "1b", 0.5, 0.5, 0], ["Pt", "2g", 0, 0.5, 0.6165], ["Ge", "1c", 0.5, 0.5, 0.5], ["Ge", "2g", 0, 0.5, 0.8823], ["As", "1d", 0, 0, 0.5]], "relaxed_in": "r²SCAN", "starting_structure": "a calculated one from the Alexandria database"}, "values": {"mean_charges_e": {"Ba": 1.31, "Pt": -0.87, "Ge": 0.3, "As": -0.06}, "charges_of_unlike_sites_e": {"Pt1": -0.82, "Pt2": -0.81, "Pt3": -0.92}, "mean_basin_volumes_Å3": {"Ba": 23.5, "Pt": 23.5, "Ge": 16.8, "As": 18.3}}, "ground_state": {"method": "r²SCAN", "program": "our DFT code", "energy_above_hull_meV_per_atom": 50, "magnetic_order": "none"}, "run_times": {"this_property": ["Our DFT code, r²SCAN single point with Bader charges (10 atoms, 432 k-points): 53 s on 4 vCPUs (AMD EPYC)."]}}